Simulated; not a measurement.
{"formula": "RhPdSi", "space_group": "F-43m", "property": "optical response and colour of a metal", "method": {"name": "r²SCAN", "program": "dft", "known_error": "In our tests on 21 metals, its reflectance near 633 nm missed the measured one by 4 percentage points in the median, but by 19 to 28 in copper, TiN and AuAl₂, and in an earlier test by 38 in VN."}, "notes": ["The spectrum is that of independent particles, without local fields or spin–orbit coupling. The free electrons' damping isn't calculated, but taken as 0.1 eV. The transitions between bands are smeared by 0.1 eV, and their lifetimes, which would smooth peaks and dips, are left out.", "A reflectance is a flat surface's at normal incidence, and the colour is that of its mirror reflection in daylight. They and ε are means over polarisations. The film is free-standing and has that mean ε, and the sunlight is AM1.5G. The sphere is far smaller than the wavelength, and a value for a range is a mean over photon energy.", "The lowest plasmon is taken as the first energy at which ε₁ rises through zero with an ε₂ under 2, or under 5 if that zero is sharp. The strongest peak of energy loss can lie far higher. Over 8 eV ε₁ often grazes zero, so the plasmon can be many eV wide, and another zero could have counted. Its energy hasn't been tested against measurement."], "values": {"unscreened_plasma_energy_of_free_electrons_eV": 6.38, "lowest_plasmon_eV": 13.79, "interband_onset_eV": null, "reflectance_percent": {"450 nm": 45, "550 nm": 59, "633 nm": 58, "650 nm": 58}, "permittivity_at_633_nm": {"ε1": -4.5, "ε2": 20}, "interband_ε2": {"0.5 eV": 13, "0.75 eV": 13, "1 eV": 15, "1.25 eV": 17, "1.5 eV": 20, "2 eV": 19, "3 eV": 9.8, "5 eV": 7.3}, "plasmonic_quality_−ε1/ε2_at_633_nm": 0.23, "colour_CIELAB": {"L*": 80, "a*": -4, "b*": 11, "C*": 12}, "sunlight_absorbed_by_an_opaque_piece_percent": 39, "daylight_through_a_10_nm_film_percent": 27, "absorption_of_a_small_sphere_in_water_um2_per_um3": {"400 to 700 nm": 20, "700 to 1350 nm": 6.5}, "mean_interband_ε2_from_800_to_2500_nm": 15}, "structure": {"cell": {"a": 5.612}, "sites": [["Rh", "4a", 0, 0, 0], ["Pd", "4b", 0.5, 0.5, 0.5], ["Si", "4c", 0.25, 0.25, 0.25]], "relaxed_in": "r²SCAN", "starting_structure": "a calculated one from the Alexandria database"}, "ground_state": {"method": "r²SCAN", "program": "dft", "energy_above_hull_meV_per_atom": 0, "magnetic_order": "none"}, "notes_on_the_results": {"notes": ["The mean ε₁ first rises through zero at 2.90 eV, but with an ε₂ of 9.3 that is too damped to count as a plasmon. The lowest zero that is sharp, or has little loss, is the plasmon at 13.79 eV.", "Up to 8 eV, the mean ε₂ of the transitions between bands has local peaks of 22 at 1.7 eV and 12 at 3.8 eV. It is already over 1 at 0.3 eV, the lowest energy that is looked at, so no onset is given. A clear window, in which it stays under 1 just above the plasmon, is looked for only where the plasmon lies under 5 eV.", "The absorption of a small sphere of it in water has no strong, clear peak between 0.5 and 5 eV, but rises to 67 μm² per μm³ by 5 eV. The sphere's plasmon needs ε₁ near −3.5 and a small ε₂."]}, "run_times": {"this_property": ["r²SCAN single point with independent-particle optics (3 atoms, 11×11×11 k-mesh, 45 bands, k·p interpolation between the k-points): 21 s on 4 vCPUs (AMD EPYC)."]}}